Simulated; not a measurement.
{"formula": "Na2LiI2Br", "space_group": "Cmc2_1", "property": "spin–orbit splittings at the band edges", "method": {"name": "r²SCAN with spin–orbit coupling", "program": "dft", "known_error": "In our tests on 11 semiconductors with no atom heavier than tellurium, r²SCAN's split-off energies were typically 5% under the measured ones (in Carrier and Wei, arXiv:cond-mat/0403409), while its gaps are usually too narrow, and its spin splittings have had only one test against measurement (Sakano et al., arXiv:1205.3005)."}, "notes": ["The bands, and so the gap, were made self-consistent with spin–orbit coupling, with no atom moved.", "The remaining notes are on the crystal's structure and ground state.", "The gap of a halide in r²SCAN+rVV10 is typically 25 to 35% too narrow, by our tests.", "With spin–orbit coupling a gap in r²SCAN+rVV10 is usually too narrow, so it needn't be nearer the real one than the gap without."], "caution": "The crystal's structure or ground state is in some doubt; see the notes after the results.", "structure": {"cell": {"a": 17.701, "b": 6.382, "c": 6.367}, "sites": [["Na", "8b", 0.1615, 0.2487, 0], ["Li", "4a", 0, 0.3358, 0.4136], ["I", "8b", 0.158, 0.2476, 0.502], ["Br", "4a", 0, 0.2801, 0.0187]], "relaxed_in": "r²SCAN+rVV10", "starting_structure": "a calculated one from the Alexandria database"}, "values": {"r²SCAN_gap_without_the_coupling_eV": 4.76, "r²SCAN_gap_with_the_coupling_eV": 4.45, "valence_top_at": "Γ", "conduction_bottom_at": "Γ", "valence_spin_splitting_meV": 0, "valence_spin_splitting_coefficient_α_eV_Å": "under 0.05", "conduction_spin_splitting_meV": 0, "conduction_spin_splitting_coefficient_α_eV_Å": "under 0.05"}, "ground_state": {"method": "r²SCAN+rVV10", "program": "dft", "energy_above_hull_meV_per_atom": 32, "magnetic_order": "none"}, "notes_on_the_results": {"notes": ["Without the coupling, the valence edge at Γ has three levels within 138 meV. With it, the second pair of levels there lies 107 meV lower than the first, and the third 554 meV lower. The closest fit to one threefold level has a split-off energy of 488 meV. That doesn't count as a value, since without the coupling another level lies 479 meV lower, and the coupling here may be strong enough to mingle the two.", "Without the coupling, the conduction edge isn't a threefold level that lies clear of the other bands, so it gets no split-off energy.", "Spins at the valence edge: the band's two branches lie within 1 meV of each other. Near Γ they have no splitting that is linear in k, or one with a coefficient under 0.05 eV Å. The fit gives about 0.024, which is too small to be resolved here.", "Spins at the conduction edge: the band's two branches lie within 1 meV of each other. Near Γ they have no splitting that is linear in k, or one with a coefficient under 0.05 eV Å.", "The remaining notes are on the crystal's structure and ground state.", "The crystal's relaxation moved far from the starting structure."]}, "run_times": {"this_property": ["r²SCAN single point, 2 runs (12 atoms): 17 s (36 k-points) and 34 s (120 k-points) on 4 vCPUs (Intel Xeon).", "r²SCAN single point with band energies (12 atoms, 36 k-points, bands at 51 k-points): 9 s on 16 vCPUs (Intel Xeon).", "r²SCAN single point with band energies (12 atoms, 36 k-points, bands at 4 k-points): 16 s on 4 vCPUs (Intel Xeon).", "r²SCAN+SOC single point with band energies (12 atoms, 36 k-points, with a search for the band edges over many further k-points): 54 s on 16 vCPUs (Intel Xeon).", "Together these used 21 vCPU-minutes."]}}